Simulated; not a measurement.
{"material": "amorphous Si₇₈La₂₂ oxide", "nominal_atomic_percent": {"La": 7.61, "O": 65.4, "Si": 26.99}, "how_its_cells_were_made": "The learned potential PET-MAD-S 1.6 cooled 6 melts of about 103 atoms (starting temperature 3800 to 4300 K) at 84 to 94 K/ps, with its pressure corrected to DFT's, to 45% of their starting temperature, and then to 300 K in a few ps. VASP, in r²SCAN+rVV10 without spin, then relaxed each glass's atoms and volume at 0 K. Springs kept the hot anions from pairing. So fast a quench leaves more disorder than a real glass has, and the composition may really crystallise or unmix.", "cell": "Number 3 of 6. One cell's values scatter about the glass's.", "atoms_in_the_cell": {"La": 8, "O": 68, "Si": 28}, "structure": {"method": "A learned potential's quench, last relaxed in r²SCAN+rVV10 by our DFT code.", "cubic_cell_side_angstrom": 11.408, "positions_angstrom": {"La": [[9.85, 6.68, 5.08], [5.02, 4.01, 5.42], [2.34, 1.79, 3.81], [9.52, 9.58, 11.23], [0.61, 4.13, 0.8], [7.26, 6.27, 7.89], [1.6, 0.92, 10.46], [11.26, 4.01, 7.78]], "O": [[8.88, 0.22, 8.3], [11.04, 4.87, 9.99], [4.46, 1.27, 10.77], [10.34, 11.32, 3.52], [3.67, 11.09, 3.88], [8.41, 5.25, 9.7], [1.69, 6.04, 0.49], [5.25, 8.21, 0.1], [8.52, 2.75, 7.89], [1.98, 9.86, 8.29], [4.34, 3.18, 9.02], [8.48, 1.72, 10.36], [2.37, 8.1, 10.22], [0.6, 7.66, 8.29], [7.37, 2.51, 2.65], [9.63, 4.02, 6.02], [6.83, 7.68, 9.51], [7.21, 4.4, 6.05], [8.13, 9.67, 3.85], [2.83, 1.31, 1.34], [3.07, 5.62, 5.92], [9.66, 3.76, 3.42], [7.46, 10.7, 6.13], [9.79, 6.57, 7.53], [1.42, 9.13, 5.86], [11.12, 2.17, 10.85], [5.72, 9.32, 4.91], [9.77, 9.19, 8.33], [2.55, 5.03, 8.49], [0.19, 2.43, 5.03], [5.09, 9.31, 2.48], [7.42, 9.74, 11.03], [9.11, 6.89, 2.97], [10.41, 8.89, 4.83], [5.56, 0.88, 1.66], [3.16, 7.51, 7.8], [1.34, 6.91, 4.3], [1.66, 2.57, 8.52], [6.44, 0.58, 4.1], [2.16, 4.3, 3.86], [0.58, 8.43, 0.64], [1.26, 9.28, 3.22], [7.7, 4.99, 1.95], [3.46, 8.46, 4.37], [4.99, 0.09, 6.3], [3.02, 8.17, 1.33], [3.58, 2.34, 6.09], [3.89, 10.49, 0.46], [0.27, 1.96, 2.29], [2.28, 0.18, 6.32], [9.81, 5.83, 0.65], [2.32, 3.38, 10.78], [7.76, 7.42, 0.65], [11.29, 10.99, 7.13], [6.67, 2.02, 6.28], [8.84, 2.0, 5.18], [10.04, 7.36, 10.03], [5.02, 5.56, 7.46], [3.81, 0.78, 8.4], [9.64, 0.62, 1.04], [10.2, 9.23, 2.2], [6.42, 1.38, 8.91], [0.49, 5.23, 5.93], [7.78, 7.92, 5.92], [9.31, 3.2, 0.95], [4.84, 2.65, 3.52], [10.96, 10.97, 9.79], [0.5, 10.93, 1.35]], "Si": [[1.74, 5.42, 4.93], [2.05, 8.27, 8.67], [8.46, 3.6, 2.29], [0.41, 9.4, 1.91], [4.87, 1.66, 9.28], [7.3, 9.31, 5.24], [9.73, 5.73, 10.4], [10.41, 7.69, 8.47], [10.13, 2.95, 4.81], [8.09, 3.02, 6.28], [6.77, 8.25, 10.98], [9.64, 1.92, 0.03], [2.75, 3.57, 9.24], [4.34, 9.06, 1.1], [8.55, 6.36, 1.6], [9.72, 9.78, 3.73], [10.89, 0.6, 2.15], [1.36, 10.38, 6.85], [8.04, 1.51, 8.83], [3.48, 5.96, 7.48], [1.95, 7.56, 0.29], [6.01, 1.67, 3.0], [10.24, 10.76, 8.34], [1.87, 8.43, 4.46], [3.68, 0.89, 6.76], [4.47, 9.7, 3.94], [4.2, 0.65, 0.85], [6.45, 0.49, 5.71]]}}, "density": {"method": "The volume that VASP's r²SCAN+rVV10 gave after the learned potential's quench.", "known_error": "It was 4% from the measured density (root mean square) in 45 oxide glasses and dense films.", "g_per_cm3": 3.34}, "thermal_conductivity": {"method": "Calculated by the harmonic theory of Allen and Feldman, in r²SCAN+rVV10 without spin, by our plane-wave PAW DFT code. That relaxed the cell's atoms again at its volume, to 0.003 eV/Å, and found its force constants by perturbation theory, at 500 eV and Γ. They were interpolated to 4×4×4 wavevectors, with the long-ranged forces of the Born charges. A mode's diffusivity sums its couplings to the others by the heat flux, and we gave that sum's delta function a Gaussian's standard deviation of 1.3 meV, which is four spacings of the lower half of the modes. The modes have Bose–Einstein statistics, and the structure is frozen at every temperature. Anharmonicity, the long free paths of sound waves, any electrons' heat and a film's interfaces are left out.", "known_error": "It usually reads low, and it failed its check on films. For about 55 bulk oxide glasses at room temperature, it gave a median 0.8 of the measured value, and 0.65 to 1.1 for eight in ten. About a quarter of those were measured as diffusivities, which we multiplied by our own heat capacities. For 19 oxide and nitride films the median was 0.8 too, but that range was 0.5 to 1.6, and it predicted the changes between one laboratory's films no better than assuming none. In–Zn and In–Ga–Zn oxides read 0.45 to 0.75, and no oxide of Hf or Zr could be checked. Other temperatures are nearly unchecked, and the cold values can be much lower still, as Si₃N₄'s was at 100 K.", "at_300_k_w_per_m_k": 0.718, "along_x_y_and_z_at_300_k_w_per_m_k": [0.727, 0.629, 0.797], "by_temperature_w_per_m_k": {"100 K": 0.367, "150 K": 0.5, "200 K": 0.595, "250 K": 0.665, "300 K": 0.718, "400 K": 0.791, "500 K": 0.838, "600 K": 0.869}}, "dielectric_response": {"method": "Perturbation theory in r²SCAN+rVV10 by our DFT code, on a shifted 2×2×2 mesh, with the ions' part from the harmonic modes at Γ. One soft mode can dominate that part in a cell.", "known_error": "These weren't themselves checked against measurements. In 356 oxide cells both constants were a median 2% above those of a method in VASP, whose static constant erred by about 25% against measured oxides. That one was 1.6 to 1.8 times too high for five of nine films with much La or Zr, and only 0.4 to 0.6 of the four highest measured constants, those of Nb₂O₅, SrTa₂O₆, LaLuO₃ and a bismuth borate.", "electronic_dielectric_constant": 2.65, "static_dielectric_constant": 8.39, "mean_born_charges_e": {"La": 3.88, "O": -1.8, "Si": 3.27}}, "run_times": ["r²SCAN+rVV10 relaxation, perturbation theory with a field and Allen–Feldman sums in our DFT code (104 atoms): 493 s on 16 vCPUs (AMD EPYC)."]}